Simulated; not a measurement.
{"material": "amorphous Al₀.₇Si₀.₃N₁.₁ on 4H-SiC", "family": "amorphous insulators on GaN and silicon carbide", "design": {"channel": "4H-SiC", "host": "Al", "guest": "Si", "share": 0.3, "nitrogen": 1}, "what": "one periodic stack of amorphous Al₀.₇Si₀.₃N₁.₁ and 4H-SiC(0001), with two interfaces", "formula": "Al42C120H24N74Si138", "method": "Quenched from the melt with the learned potential PET-MAD, and partly relaxed in r²SCAN with the channel's inner planes held. The barriers use this stack's line-up, HSE06 edges for the channel, and dielectric-dependent PBE0 edges for the vibrating glass. The channel is two mirrored halves, whose backs are capped with hydrogen and face each other across a gap.", "check_against_measurements": {"summary": "Barriers for holes were compared with 18 photoemission values from three groups, mostly of simple oxides on GaN. A change of insulator within one group's values was 0.63 eV off, against 1.03 eV for predicting no change, but among the metal oxides alone it was hardly better than predicting no change. Barriers for electrons failed the same check (1.6 eV off, no better than no change), and oxynitrides, the interface's own dipole and the other properties are unchecked.", "properties": {"barrier for holes": {"bar": "missed, with an error in a change of 0.63 eV, where 0.5 was allowed and predicting no change gives 1.03", "least_change_taken_as_resolved": "0.65 eV"}}, "failed": {"barrier for electrons": "an error in a change of 1.63 eV, against a bar of 0.50 and 1.60 for predicting no change"}}, "known_limit": "Against 12 measured cases on GaN and SiC, ten of this method's conduction edges were within about 0.8 eV, as often high as low. MgO's was about 3 eV too low, and that of an oxide of Al and Ti 1.5 eV too high. So a change in the barrier for electrons between insulators was no better than predicting none.", "caveats": ["By our own rule, a cell is partly crystallised if its cations' strongest Bragg peak is over half a perfect crystal's. Glassy ones have 0.15 to 0.4 of it, and some lie between.", "The hybrid's gaps of these glasses can miss those of real films by about 2 eV either way. Silica's is 9.9 eV against a measured 8.9 (Afanas'ev and Stesmans, 2000), and MgO's barriers on GaN are 2.3 eV for holes and 0.1 for electrons, against a measured 1.2 and 2.8 (Supardan and colleagues, 2019)."], "quench_ps": 13.8, "partly_crystallised": false, "strongest_bragg_peak_of_the_cations": 0.45, "barriers_ev": {"electrons": 1.318, "holes": -0.241}, "r2scan_gap_at_one_k_point_ev": 1.426, "largest_force_left_ev_angstrom": 0.05, "structure_from_learned_potential": {"lattice_angstrom": [[9.228, 5.328, 0.0], [-9.228, 5.328, 0.0], [0.0, 0.0, 44.978]], "sites_fractional": [["Si", 0.0019, 0.5023, 0.612], ["Si", 0.1673, 0.833, 0.6076], ["Si", 0.0012, 0.0036, 0.6092], ["Si", 0.1708, 0.3363, 0.609], ["Si", 0.3357, 0.6687, 0.6092], ["Si", 0.3328, 0.1682, 0.6075], ["Si", 0.5029, 0.5021, 0.61], ["Si", 0.6674, 0.8357, 0.6103], ["Si", 0.5023, 0.0024, 0.6089], ["Si", 0.6638, 0.3315, 0.6098], ["Si", 0.8331, 0.6709, 0.6086], ["Si", 0.8344, 0.17, 0.6097], ["C", 0.1666, 0.6653, 0.5953], ["C", 0.3347, 0.0019, 0.5948], ["C", 0.1671, 0.1686, 0.5948], ["C", 0.3373, 0.5023, 0.5956], ["C", 0.5016, 0.8357, 0.5954], ["C", 0.5004, 0.3355, 0.5952], ["C", 0.6658, 0.6681, 0.5955], ["C", 0.8339, 0.0018, 0.5956], ["C", 0.6676, 0.1685, 0.595], ["C", 0.8335, 0.5007, 0.597], ["C", 0.0004, 0.8357, 0.595], ["C", 0.0031, 0.3372, 0.5963], ["Si", 0.1661, 0.6656, 0.5534], ["Si", 0.3338, 0.0003, 0.5529], ["Si", 0.1663, 0.1668, 0.5529], ["Si", 0.3342, 0.5004, 0.5534], ["Si", 0.5004, 0.834, 0.5534], ["Si", 0.5003, 0.334, 0.5532], ["Si", 0.6661, 0.6668, 0.5534], ["Si", 0.8332, 0.0002, 0.5536], ["Si", 0.6668, 0.1669, 0.5533], ["Si", 0.8337, 0.4998, 0.554], ["Si", 0.9997, 0.8337, 0.5531], ["Si", 0.0006, 0.3345, 0.5538], ["C", 0.1667, 0.5, 0.5394], ["C", 0.3333, 0.8333, 0.5394], ["C", 0.1667, 1.0, 0.5394], ["C", 0.3333, 0.3333, 0.5394], ["C", 0.5, 0.6667, 0.5394], ["C", 0.5, 0.1667, 0.5394], ["C", 0.6667, 0.5, 0.5394], ["C", 0.8333, 0.8333, 0.5394], ["C", 0.6667, 1.0, 0.5394], ["C", 0.8333, 0.3333, 0.5394], ["C", 0.0, 0.6667, 0.5394], ["C", 0.0, 0.1667, 0.5394], ["Si", 0.1667, 0.5, 0.4973], ["Si", 0.3333, 0.8333, 0.4973], ["Si", 0.1667, 1.0, 0.4973], ["Si", 0.3333, 0.3333, 0.4973], ["Si", 0.5, 0.6667, 0.4973], ["Si", 0.5, 0.1667, 0.4973], ["Si", 0.6667, 0.5, 0.4973], ["Si", 0.8333, 0.8333, 0.4973], ["Si", 0.6667, 1.0, 0.4973], ["Si", 0.8333, 0.3333, 0.4973], ["Si", 0.0, 0.6667, 0.4973], ["Si", 0.0, 0.1667, 0.4973], ["C", 0.1667, 0.6667, 0.4833], ["C", 0.3333, 0.0, 0.4833], ["C", 0.1667, 0.1667, 0.4833], ["C", 0.3333, 0.5, 0.4833], ["C", 0.5, 0.8333, 0.4833], ["C", 0.5, 0.3333, 0.4833], ["C", 0.6667, 0.6667, 0.4833], ["C", 0.8333, 0.0, 0.4833], ["C", 0.6667, 0.1667, 0.4833], ["C", 0.8333, 0.5, 0.4833], ["C", 0.0, 0.8333, 0.4833], ["C", 0.0, 0.3333, 0.4833], ["Si", 0.1667, 0.6667, 0.4413], ["Si", 0.3333, 0.0, 0.4413], ["Si", 0.1667, 0.1667, 0.4413], ["Si", 0.3333, 0.5, 0.4413], ["Si", 0.5, 0.8333, 0.4413], ["Si", 0.5, 0.3333, 0.4413], ["Si", 0.6667, 0.6667, 0.4413], ["Si", 0.8333, 0.0, 0.4413], ["Si", 0.6667, 0.1667, 0.4413], ["Si", 0.8333, 0.5, 0.4413], ["Si", 0.0, 0.8333, 0.4413], ["Si", 0.0, 0.3333, 0.4413], ["C", 1.0, 0.5, 0.4275], ["C", 0.1667, 0.8333, 0.4275], ["C", 0.0, 0.0, 0.4275], ["C", 0.1667, 0.3333, 0.4275], ["C", 0.3333, 0.6667, 0.4275], ["C", 0.3333, 0.1667, 0.4275], ["C", 0.5, 0.5, 0.4275], ["C", 0.6667, 0.8333, 0.4275], ["C", 0.5, 1.0, 0.4275], ["C", 0.6667, 0.3333, 0.4275], ["C", 0.8333, 0.6667, 0.4275], ["C", 0.8333, 0.1667, 0.4275], ["Si", 1.0, 0.5, 0.3854], ["Si", 0.1667, 0.8333, 0.3854], ["Si", 0.0, 0.0, 0.3854], ["Si", 0.1667, 0.3333, 0.3854], ["Si", 0.3333, 0.6667, 0.3854], ["Si", 0.3333, 0.1667, 0.3854], ["Si", 0.5, 0.5, 0.3854], ["Si", 0.6667, 0.8333, 0.3854], ["Si", 0.5, 1.0, 0.3854], ["Si", 0.6667, 0.3333, 0.3854], ["Si", 0.8333, 0.6667, 0.3854], ["Si", 0.8333, 0.1667, 0.3854], ["C", 0.1667, 0.6667, 0.3713], ["C", 0.3333, 0.0, 0.3713], ["C", 0.1667, 0.1667, 0.3713], ["C", 0.3333, 0.5, 0.3713], ["C", 0.5, 0.8333, 0.3713], ["C", 0.5, 0.3333, 0.3713], ["C", 0.6667, 0.6667, 0.3713], ["C", 0.8333, 0.0, 0.3713], ["C", 0.6667, 0.1667, 0.3713], ["C", 0.8333, 0.5, 0.3713], ["C", 0.0, 0.8333, 0.3713], ["C", 0.0, 0.3333, 0.3713], ["H", 0.1667, 0.6667, 0.3475], ["H", 0.3333, 0.0, 0.3475], ["H", 0.1667, 0.1667, 0.3475], ["H", 0.3333, 0.5, 0.3475], ["H", 0.5, 0.8333, 0.3475], ["H", 0.5, 0.3333, 0.3475], ["H", 0.6667, 0.6667, 0.3475], ["H", 0.8333, 0.0, 0.3475], ["H", 0.6667, 0.1667, 0.3475], ["H", 0.8333, 0.5, 0.3475], ["H", 0.0, 0.8333, 0.3475], ["H", 0.0, 0.3333, 0.3475], ["Si", 0.0037, 0.5084, 0.9992], ["Si", 0.169, 0.8386, 0.9982], ["Si", 0.9982, 0.0057, 0.9998], ["Si", 0.1679, 0.3385, 0.9995], ["Si", 0.3329, 0.6672, 0.9988], ["Si", 0.3327, 0.1669, 0.9989], ["Si", 0.4957, 0.4972, 0.9996], ["Si", 0.6634, 0.8355, 1.0], ["Si", 0.5048, 0.0053, 0.0011], ["Si", 0.6709, 0.3391, 0.0005], ["Si", 0.8332, 0.67, 0.0003], ["Si", 0.8368, 0.1772, 0.0009], ["C", 0.169, 0.6723, 0.0131], ["C", 0.3339, 0.0026, 0.0137], ["C", 0.167, 0.1705, 0.0133], ["C", 0.3336, 0.5018, 0.014], ["C", 0.4983, 0.8337, 0.0141], ["C", 0.5001, 0.3339, 0.0133], ["C", 0.6645, 0.667, 0.0132], ["C", 0.8316, 0.004, 0.0138], ["C", 0.67, 0.1735, 0.0151], ["C", 0.8364, 0.5056, 0.0141], ["C", 0.0004, 0.8379, 0.0131], ["C", 0.0045, 0.3417, 0.014], ["Si", 0.1672, 0.6678, 0.0555], ["Si", 0.333, 0.0002, 0.0557], ["Si", 0.1668, 0.1674, 0.0557], ["Si", 0.3333, 0.5003, 0.056], ["Si", 0.4994, 0.8329, 0.056], ["Si", 0.4998, 0.3331, 0.0558], ["Si", 0.6661, 0.6665, 0.0558], ["Si", 0.8329, 0.0006, 0.0559], ["Si", 0.6673, 0.1679, 0.0565], ["Si", 0.8342, 0.501, 0.0561], ["Si", 0.0003, 0.8341, 0.0556], ["Si", 0.0011, 0.3352, 0.056], ["C", 0.1667, 0.5, 0.0699], ["C", 0.3333, 0.8333, 0.0699], ["C", 0.1667, 1.0, 0.0699], ["C", 0.3333, 0.3333, 0.0699], ["C", 0.5, 0.6667, 0.0699], ["C", 0.5, 0.1667, 0.0699], ["C", 0.6667, 0.5, 0.0699], ["C", 0.8333, 0.8333, 0.0699], ["C", 0.6667, 1.0, 0.0699], ["C", 0.8333, 0.3333, 0.0699], ["C", 0.0, 0.6667, 0.0699], ["C", 0.0, 0.1667, 0.0699], ["Si", 0.1667, 0.5, 0.112], ["Si", 0.3333, 0.8333, 0.112], ["Si", 0.1667, 1.0, 0.112], ["Si", 0.3333, 0.3333, 0.112], ["Si", 0.5, 0.6667, 0.112], ["Si", 0.5, 0.1667, 0.112], ["Si", 0.6667, 0.5, 0.112], ["Si", 0.8333, 0.8333, 0.112], ["Si", 0.6667, 1.0, 0.112], ["Si", 0.8333, 0.3333, 0.112], ["Si", 0.0, 0.6667, 0.112], ["Si", 0.0, 0.1667, 0.112], ["C", 0.1667, 0.6667, 0.126], ["C", 0.3333, 0.0, 0.126], ["C", 0.1667, 0.1667, 0.126], ["C", 0.3333, 0.5, 0.126], ["C", 0.5, 0.8333, 0.126], ["C", 0.5, 0.3333, 0.126], ["C", 0.6667, 0.6667, 0.126], ["C", 0.8333, 0.0, 0.126], ["C", 0.6667, 0.1667, 0.126], ["C", 0.8333, 0.5, 0.126], ["C", 0.0, 0.8333, 0.126], ["C", 0.0, 0.3333, 0.126], ["Si", 0.1667, 0.6667, 0.168], ["Si", 0.3333, 0.0, 0.168], ["Si", 0.1667, 0.1667, 0.168], ["Si", 0.3333, 0.5, 0.168], ["Si", 0.5, 0.8333, 0.168], ["Si", 0.5, 0.3333, 0.168], ["Si", 0.6667, 0.6667, 0.168], ["Si", 0.8333, 0.0, 0.168], ["Si", 0.6667, 0.1667, 0.168], ["Si", 0.8333, 0.5, 0.168], ["Si", 0.0, 0.8333, 0.168], ["Si", 0.0, 0.3333, 0.168], ["C", 1.0, 0.5, 0.1818], ["C", 0.1667, 0.8333, 0.1818], ["C", 0.0, 0.0, 0.1818], ["C", 0.1667, 0.3333, 0.1818], ["C", 0.3333, 0.6667, 0.1818], ["C", 0.3333, 0.1667, 0.1818], ["C", 0.5, 0.5, 0.1818], ["C", 0.6667, 0.8333, 0.1818], ["C", 0.5, 1.0, 0.1818], ["C", 0.6667, 0.3333, 0.1818], ["C", 0.8333, 0.6667, 0.1818], ["C", 0.8333, 0.1667, 0.1818], ["Si", 1.0, 0.5, 0.2239], ["Si", 0.1667, 0.8333, 0.2239], ["Si", 0.0, 0.0, 0.2239], ["Si", 0.1667, 0.3333, 0.2239], ["Si", 0.3333, 0.6667, 0.2239], ["Si", 0.3333, 0.1667, 0.2239], ["Si", 0.5, 0.5, 0.2239], ["Si", 0.6667, 0.8333, 0.2239], ["Si", 0.5, 1.0, 0.2239], ["Si", 0.6667, 0.3333, 0.2239], ["Si", 0.8333, 0.6667, 0.2239], ["Si", 0.8333, 0.1667, 0.2239], ["C", 0.1667, 0.6667, 0.2379], ["C", 0.3333, 0.0, 0.2379], ["C", 0.1667, 0.1667, 0.2379], ["C", 0.3333, 0.5, 0.2379], ["C", 0.5, 0.8333, 0.2379], ["C", 0.5, 0.3333, 0.2379], ["C", 0.6667, 0.6667, 0.2379], ["C", 0.8333, 0.0, 0.2379], ["C", 0.6667, 0.1667, 0.2379], ["C", 0.8333, 0.5, 0.2379], ["C", 0.0, 0.8333, 0.2379], ["C", 0.0, 0.3333, 0.2379], ["H", 0.1667, 0.6667, 0.2617], ["H", 0.3333, 0.0, 0.2617], ["H", 0.1667, 0.1667, 0.2617], ["H", 0.3333, 0.5, 0.2617], ["H", 0.5, 0.8333, 0.2617], ["H", 0.5, 0.3333, 0.2617], ["H", 0.6667, 0.6667, 0.2617], ["H", 0.8333, 0.0, 0.2617], ["H", 0.6667, 0.1667, 0.2617], ["H", 0.8333, 0.5, 0.2617], ["H", 0.0, 0.8333, 0.2617], ["H", 0.0, 0.3333, 0.2617], ["N", 0.8692, 0.6982, 0.8591], ["Al", 0.3287, 0.7753, 0.8828], ["Si", 0.3343, 0.3303, 0.664], ["N", 0.6641, 0.8342, 0.9611], ["N", 0.4373, 0.1221, 0.6974], ["N", 0.9945, 0.0103, 0.9606], ["N", 0.927, 0.0688, 0.8653], ["N", 0.9194, 0.4693, 0.8497], ["Si", 0.8601, 0.1636, 0.7145], ["N", 0.5247, 0.0426, 0.7539], ["N", 0.9968, 0.5122, 0.9594], ["Si", 0.3387, 0.4612, 0.8289], ["Al", 0.8112, 0.3353, 0.6705], ["N", 0.0459, 0.843, 0.6938], ["Al", 0.4991, 0.6793, 0.6707], ["N", 0.3668, 0.855, 0.9197], ["N", 0.0659, 0.0891, 0.8036], ["Al", 0.6799, 0.9989, 0.7717], ["N", 0.6279, 0.6436, 0.9072], ["Al", 0.5191, 0.1223, 0.878], ["Al", 0.9976, 0.1688, 0.8303], ["N", 0.4968, 0.0063, 0.6485], ["N", 0.4709, 0.4866, 0.8549], ["Al", 0.4084, 0.2399, 0.7238], ["N", 0.6779, 0.1306, 0.8582], ["Si", 0.838, 0.5093, 0.9466], ["N", 0.3241, 0.6482, 0.9603], ["Al", 0.2234, 0.2226, 0.7809], ["Al", 0.9833, 0.6705, 0.6675], ["Al", 0.1581, 0.3435, 0.8875], ["N", 0.0211, 0.2922, 0.6991], ["Al", 0.7945, 0.6633, 0.8944], ["Al", 0.6513, 0.6636, 0.9464], ["N", 0.5858, 0.8866, 0.8046], ["N", 0.1631, 0.3733, 0.8444], ["Al", 0.7664, 0.2888, 0.8328], ["Si", 0.7366, 0.5451, 0.7238], ["Si", 0.0403, 0.0241, 0.8835], ["N", 0.4341, 0.1953, 0.8525], ["N", 0.0021, 0.505, 0.6521], ["Si", 0.4904, 0.1615, 0.6621], ["Al", 0.1573, 0.9844, 0.6641], ["N", 0.8001, 0.5033, 0.6913], ["N", 0.7067, 0.0313, 0.9176], ["N", 0.503, 0.4963, 0.6513], ["Si", 0.791, 0.7511, 0.7737], ["N", 0.1264, 0.965, 0.8552], ["N", 0.541, 0.8365, 0.7019], ["Al", 0.8431, 0.8581, 0.668], ["N", 0.9043, 0.2592, 0.812], ["Si", 0.3746, 0.7127, 0.7197], ["N", 0.5179, 0.1765, 0.9168], ["Al", 0.2001, 0.3697, 0.72], ["N", 0.15, 0.176, 0.9039], ["N", 0.8336, 0.0021, 0.6951], ["Al", 0.8117, 0.1255, 0.8843], ["Al", 0.3676, 0.0096, 0.9407], ["N", 0.4843, 0.4904, 0.9597], ["N", 0.8472, 0.6533, 0.7504], ["Al", 0.0492, 0.449, 0.8257], ["N", 0.6762, 0.6566, 0.6992], ["N", 0.2933, 0.5534, 0.7007], ["N", 0.6665, 0.8347, 0.6488], ["Al", 0.5654, 0.4382, 0.7824], ["N", 0.6456, 0.3171, 0.6484], ["Al", 0.3286, 0.0012, 0.77], ["N", 0.7629, 0.8835, 0.757], ["Al", 0.5342, 0.8812, 0.9372], ["N", 0.666, 0.4063, 0.8173], ["N", 0.009, 0.0109, 0.6483], ["N", 0.9785, 0.8629, 0.9062], ["N", 0.1716, 0.8273, 0.7541], ["Si", 0.076, 0.9416, 0.8143], ["N", 0.399, 0.6957, 0.7557], ["Al", 0.2369, 0.5529, 0.7751], ["N", 0.1668, 0.843, 0.9591], ["N", 0.312, 0.3048, 0.7003], ["Si", 0.3305, 0.5017, 0.9446], ["Al", 0.9954, 0.1724, 0.6659], ["Al", 0.976, 0.3192, 0.774], ["Al", 0.8356, 0.5839, 0.8295], ["Al", 0.0011, 0.8472, 0.9457], ["N", 0.4766, 0.747, 0.8699], ["N", 0.3348, 0.1717, 0.6473], ["N", 0.1219, 0.6651, 0.8927], ["N", 0.171, 0.3441, 0.9591], ["N", 0.6834, 0.3538, 0.9613], ["N", 0.1639, 0.3551, 0.7614], ["Al", 0.328, 0.8297, 0.6618], ["Al", 0.0126, 0.6837, 0.7726], ["N", 0.1676, 0.8315, 0.6457], ["N", 0.3107, 0.1538, 0.7564], ["N", 0.8299, 0.6651, 0.9602], ["N", 0.5192, 0.0155, 0.964], ["N", 0.6085, 0.3793, 0.7414], ["Si", 0.4837, 0.6024, 0.8843], ["Al", 0.5433, 0.909, 0.8436], ["Si", 0.5052, 0.7141, 0.7892], ["N", 0.8225, 0.19, 0.7512], ["N", 0.711, 0.173, 0.6995], ["N", 0.615, 0.632, 0.7849], ["Al", 0.7062, 0.8357, 0.719], ["Al", 0.4898, 0.9932, 0.7136], ["Al", 0.9993, 0.3464, 0.9436], ["N", 0.3304, 0.1655, 0.9598], ["N", 0.3363, 0.6694, 0.6477], ["Al", 0.1711, 0.4975, 0.6675], ["N", 0.184, 0.337, 0.6481], ["N", 0.9356, 0.7699, 0.8002], ["N", 0.3235, 0.4998, 0.9069], ["Al", 0.6656, 0.2269, 0.7396], ["N", 0.8449, 0.1894, 0.9627], ["N", 0.3487, 0.5985, 0.8089], ["Al", 0.0474, 0.787, 0.8761], ["Al", 0.6829, 0.0085, 0.6689], ["Si", 0.4963, 0.3557, 0.8365], ["N", 0.835, 0.5156, 0.9094], ["Si", 0.6862, 0.5493, 0.6692], ["Al", 0.167, 0.1704, 0.9437], ["Si", 0.3078, 0.0235, 0.8423], ["N", 0.299, 0.8189, 0.7035], ["Si", 0.1594, 0.8367, 0.7185], ["N", 0.835, 0.1749, 0.6476], ["N", 0.3852, 0.9357, 0.859], ["Al", 0.5042, 0.3097, 0.942], ["Al", 0.8215, 0.0134, 0.9471], ["Al", 0.2009, 0.7064, 0.9374], ["Si", 0.9617, 0.4945, 0.888], ["N", 0.3863, 0.3523, 0.8059], ["Al", 0.6666, 0.1661, 0.9413], ["N", 0.2482, 0.9664, 0.8074], ["N", 0.9808, 0.3459, 0.9015], ["N", 0.8291, 0.6806, 0.6473], ["N", 0.0509, 0.5293, 0.7847]]}, "structure_after_r2scan": {"lattice_angstrom": [[9.228, 5.328, 0.0], [-9.228, 5.328, 0.0], [0.0, 0.0, 44.978]], "sites_fractional": [["Si", 0.001, 0.4999, 0.612], ["Si", 0.1668, 0.8312, 0.608], ["Si", 0.0019, 0.0016, 0.6095], ["Si", 0.1704, 0.334, 0.6089], ["Si", 0.3351, 0.6663, 0.6092], ["Si", 0.3327, 0.1662, 0.6075], ["Si", 0.5024, 0.4993, 0.6099], ["Si", 0.6674, 0.833, 0.6103], ["Si", 0.5017, 0.9992, 0.6087], ["Si", 0.6627, 0.328, 0.6099], ["Si", 0.8322, 0.6681, 0.6091], ["Si", 0.8338, 0.1672, 0.6098], ["C", 0.1663, 0.6638, 0.5954], ["C", 0.3344, 0.0, 0.5948], ["C", 0.167, 0.1667, 0.5948], ["C", 0.3367, 0.5003, 0.5956], ["C", 0.5013, 0.833, 0.5953], ["C", 0.5002, 0.3335, 0.5952], ["C", 0.6657, 0.6658, 0.5956], ["C", 0.8342, 0.9997, 0.5957], ["C", 0.6673, 0.1659, 0.595], ["C", 0.8326, 0.4984, 0.5971], ["C", 0.9999, 0.8335, 0.5953], ["C", 0.0025, 0.3349, 0.5963], ["Si", 0.1661, 0.6654, 0.5535], ["Si", 0.3336, 0.0, 0.553], ["Si", 0.1662, 0.1665, 0.553], ["Si", 0.3342, 0.5001, 0.5534], ["Si", 0.5004, 0.8335, 0.5534], ["Si", 0.5003, 0.3337, 0.5532], ["Si", 0.666, 0.6663, 0.5535], ["Si", 0.8333, 0.9998, 0.5537], ["Si", 0.6668, 0.1664, 0.5533], ["Si", 0.8334, 0.4994, 0.5541], ["Si", 0.9996, 0.8334, 0.5533], ["Si", 0.0005, 0.3341, 0.5539], ["C", 0.1667, 0.5, 0.5394], ["C", 0.3333, 0.8333, 0.5394], ["C", 0.1667, 1.0, 0.5394], ["C", 0.3333, 0.3333, 0.5394], ["C", 0.5, 0.6667, 0.5394], ["C", 0.5, 0.1667, 0.5394], ["C", 0.6667, 0.5, 0.5394], ["C", 0.8333, 0.8333, 0.5394], ["C", 0.6667, 1.0, 0.5394], ["C", 0.8333, 0.3333, 0.5394], ["C", 0.0, 0.6667, 0.5394], ["C", 0.0, 0.1667, 0.5394], ["Si", 0.1667, 0.5, 0.4973], ["Si", 0.3333, 0.8333, 0.4973], ["Si", 0.1667, 1.0, 0.4973], ["Si", 0.3333, 0.3333, 0.4973], ["Si", 0.5, 0.6667, 0.4973], ["Si", 0.5, 0.1667, 0.4973], ["Si", 0.6667, 0.5, 0.4973], ["Si", 0.8333, 0.8333, 0.4973], ["Si", 0.6667, 1.0, 0.4973], ["Si", 0.8333, 0.3333, 0.4973], ["Si", 0.0, 0.6667, 0.4973], ["Si", 0.0, 0.1667, 0.4973], ["C", 0.1667, 0.6667, 0.4833], ["C", 0.3333, 0.0, 0.4833], ["C", 0.1667, 0.1667, 0.4833], ["C", 0.3333, 0.5, 0.4833], ["C", 0.5, 0.8333, 0.4833], ["C", 0.5, 0.3333, 0.4833], ["C", 0.6667, 0.6667, 0.4833], ["C", 0.8333, 0.0, 0.4833], ["C", 0.6667, 0.1667, 0.4833], ["C", 0.8333, 0.5, 0.4833], ["C", 0.0, 0.8333, 0.4833], ["C", 0.0, 0.3333, 0.4833], ["Si", 0.1667, 0.6667, 0.4413], ["Si", 0.3333, 0.0, 0.4413], ["Si", 0.1667, 0.1667, 0.4413], ["Si", 0.3333, 0.5, 0.4413], ["Si", 0.5, 0.8333, 0.4413], ["Si", 0.5, 0.3333, 0.4413], ["Si", 0.6667, 0.6667, 0.4413], ["Si", 0.8333, 0.0, 0.4413], ["Si", 0.6667, 0.1667, 0.4413], ["Si", 0.8333, 0.5, 0.4413], ["Si", 0.0, 0.8333, 0.4413], ["Si", 0.0, 0.3333, 0.4413], ["C", 1.0, 0.5, 0.4275], ["C", 0.1667, 0.8333, 0.4275], ["C", 0.0, 0.0, 0.4275], ["C", 0.1667, 0.3333, 0.4275], ["C", 0.3333, 0.6667, 0.4275], ["C", 0.3333, 0.1667, 0.4275], ["C", 0.5, 0.5, 0.4275], ["C", 0.6667, 0.8333, 0.4275], ["C", 0.5, 1.0, 0.4275], ["C", 0.6667, 0.3333, 0.4275], ["C", 0.8333, 0.6667, 0.4275], ["C", 0.8333, 0.1667, 0.4275], ["Si", 1.0, 0.5, 0.3854], ["Si", 0.1667, 0.8333, 0.3854], ["Si", 0.0, 0.0, 0.3854], ["Si", 0.1667, 0.3333, 0.3854], ["Si", 0.3333, 0.6667, 0.3854], ["Si", 0.3333, 0.1667, 0.3854], ["Si", 0.5, 0.5, 0.3854], ["Si", 0.6667, 0.8333, 0.3854], ["Si", 0.5, 1.0, 0.3854], ["Si", 0.6667, 0.3333, 0.3854], ["Si", 0.8333, 0.6667, 0.3854], ["Si", 0.8333, 0.1667, 0.3854], ["C", 0.1667, 0.6667, 0.3713], ["C", 0.3333, 0.0, 0.3713], ["C", 0.1667, 0.1667, 0.3713], ["C", 0.3333, 0.5, 0.3713], ["C", 0.5, 0.8333, 0.3713], ["C", 0.5, 0.3333, 0.3713], ["C", 0.6667, 0.6667, 0.3713], ["C", 0.8333, 0.0, 0.3713], ["C", 0.6667, 0.1667, 0.3713], ["C", 0.8333, 0.5, 0.3713], ["C", 0.0, 0.8333, 0.3713], ["C", 0.0, 0.3333, 0.3713], ["H", 0.1667, 0.6667, 0.3475], ["H", 0.3333, 0.0, 0.3475], ["H", 0.1667, 0.1667, 0.3475], ["H", 0.3333, 0.5, 0.3475], ["H", 0.5, 0.8333, 0.3475], ["H", 0.5, 0.3333, 0.3475], ["H", 0.6667, 0.6667, 0.3475], ["H", 0.8333, 0.0, 0.3475], ["H", 0.6667, 0.1667, 0.3475], ["H", 0.8333, 0.5, 0.3475], ["H", 0.0, 0.8333, 0.3475], ["H", 0.0, 0.3333, 0.3475], ["Si", 0.0011, 0.5033, 0.9994], ["Si", 0.167, 0.8342, 0.9983], ["Si", 0.9958, 0.0006, 0.9998], ["Si", 0.1653, 0.3333, 0.9997], ["Si", 0.3302, 0.662, 0.9987], ["Si", 0.3309, 0.1627, 0.9989], ["Si", 0.4933, 0.493, 0.9998], ["Si", 0.6608, 0.8306, 1.0], ["Si", 0.5024, 0.0006, 0.0011], ["Si", 0.668, 0.334, 0.0006], ["Si", 0.8307, 0.6651, 0.0003], ["Si", 0.834, 0.172, 0.0008], ["C", 0.1668, 0.6681, 0.0131], ["C", 0.332, 0.9989, 0.0138], ["C", 0.165, 0.1661, 0.0133], ["C", 0.3314, 0.4976, 0.0141], ["C", 0.496, 0.8295, 0.0142], ["C", 0.4981, 0.3302, 0.0135], ["C", 0.6628, 0.6632, 0.0133], ["C", 0.8297, 0.9998, 0.0138], ["C", 0.6677, 0.1691, 0.0151], ["C", 0.8341, 0.5012, 0.0142], ["C", 0.9984, 0.8335, 0.0131], ["C", 0.0021, 0.3371, 0.014], ["Si", 0.167, 0.6672, 0.0554], ["Si", 0.3327, 0.9996, 0.0557], ["Si", 0.1665, 0.1666, 0.0556], ["Si", 0.3329, 0.4996, 0.0559], ["Si", 0.4989, 0.8321, 0.0559], ["Si", 0.4994, 0.3324, 0.0557], ["Si", 0.6657, 0.6658, 0.0558], ["Si", 0.8324, 0.9998, 0.0558], ["Si", 0.667, 0.1673, 0.0564], ["Si", 0.8338, 0.5002, 0.0561], ["Si", 0.9999, 0.8333, 0.0556], ["Si", 0.0008, 0.3345, 0.056], ["C", 0.1667, 0.5, 0.0699], ["C", 0.3333, 0.8333, 0.0699], ["C", 0.1667, 1.0, 0.0699], ["C", 0.3333, 0.3333, 0.0699], ["C", 0.5, 0.6667, 0.0699], ["C", 0.5, 0.1667, 0.0699], ["C", 0.6667, 0.5, 0.0699], ["C", 0.8333, 0.8333, 0.0699], ["C", 0.6667, 1.0, 0.0699], ["C", 0.8333, 0.3333, 0.0699], ["C", 0.0, 0.6667, 0.0699], ["C", 0.0, 0.1667, 0.0699], ["Si", 0.1667, 0.5, 0.112], ["Si", 0.3333, 0.8333, 0.112], ["Si", 0.1667, 1.0, 0.112], ["Si", 0.3333, 0.3333, 0.112], ["Si", 0.5, 0.6667, 0.112], ["Si", 0.5, 0.1667, 0.112], ["Si", 0.6667, 0.5, 0.112], ["Si", 0.8333, 0.8333, 0.112], ["Si", 0.6667, 1.0, 0.112], ["Si", 0.8333, 0.3333, 0.112], ["Si", 0.0, 0.6667, 0.112], ["Si", 0.0, 0.1667, 0.112], ["C", 0.1667, 0.6667, 0.126], ["C", 0.3333, 0.0, 0.126], ["C", 0.1667, 0.1667, 0.126], ["C", 0.3333, 0.5, 0.126], ["C", 0.5, 0.8333, 0.126], ["C", 0.5, 0.3333, 0.126], ["C", 0.6667, 0.6667, 0.126], ["C", 0.8333, 0.0, 0.126], ["C", 0.6667, 0.1667, 0.126], ["C", 0.8333, 0.5, 0.126], ["C", 0.0, 0.8333, 0.126], ["C", 0.0, 0.3333, 0.126], ["Si", 0.1667, 0.6667, 0.168], ["Si", 0.3333, 0.0, 0.168], ["Si", 0.1667, 0.1667, 0.168], ["Si", 0.3333, 0.5, 0.168], ["Si", 0.5, 0.8333, 0.168], ["Si", 0.5, 0.3333, 0.168], ["Si", 0.6667, 0.6667, 0.168], ["Si", 0.8333, 0.0, 0.168], ["Si", 0.6667, 0.1667, 0.168], ["Si", 0.8333, 0.5, 0.168], ["Si", 0.0, 0.8333, 0.168], ["Si", 0.0, 0.3333, 0.168], ["C", 1.0, 0.5, 0.1818], ["C", 0.1667, 0.8333, 0.1818], ["C", 0.0, 0.0, 0.1818], ["C", 0.1667, 0.3333, 0.1818], ["C", 0.3333, 0.6667, 0.1818], ["C", 0.3333, 0.1667, 0.1818], ["C", 0.5, 0.5, 0.1818], ["C", 0.6667, 0.8333, 0.1818], ["C", 0.5, 1.0, 0.1818], ["C", 0.6667, 0.3333, 0.1818], ["C", 0.8333, 0.6667, 0.1818], ["C", 0.8333, 0.1667, 0.1818], ["Si", 1.0, 0.5, 0.2239], ["Si", 0.1667, 0.8333, 0.2239], ["Si", 0.0, 0.0, 0.2239], ["Si", 0.1667, 0.3333, 0.2239], ["Si", 0.3333, 0.6667, 0.2239], ["Si", 0.3333, 0.1667, 0.2239], ["Si", 0.5, 0.5, 0.2239], ["Si", 0.6667, 0.8333, 0.2239], ["Si", 0.5, 1.0, 0.2239], ["Si", 0.6667, 0.3333, 0.2239], ["Si", 0.8333, 0.6667, 0.2239], ["Si", 0.8333, 0.1667, 0.2239], ["C", 0.1667, 0.6667, 0.2379], ["C", 0.3333, 0.0, 0.2379], ["C", 0.1667, 0.1667, 0.2379], ["C", 0.3333, 0.5, 0.2379], ["C", 0.5, 0.8333, 0.2379], ["C", 0.5, 0.3333, 0.2379], ["C", 0.6667, 0.6667, 0.2379], ["C", 0.8333, 0.0, 0.2379], ["C", 0.6667, 0.1667, 0.2379], ["C", 0.8333, 0.5, 0.2379], ["C", 0.0, 0.8333, 0.2379], ["C", 0.0, 0.3333, 0.2379], ["H", 0.1667, 0.6667, 0.2617], ["H", 0.3333, 0.0, 0.2617], ["H", 0.1667, 0.1667, 0.2617], ["H", 0.3333, 0.5, 0.2617], ["H", 0.5, 0.8333, 0.2617], ["H", 0.5, 0.3333, 0.2617], ["H", 0.6667, 0.6667, 0.2617], ["H", 0.8333, 0.0, 0.2617], ["H", 0.6667, 0.1667, 0.2617], ["H", 0.8333, 0.5, 0.2617], ["H", 0.0, 0.8333, 0.2617], ["H", 0.0, 0.3333, 0.2617], ["N", 0.865, 0.6826, 0.8592], ["Al", 0.3242, 0.7628, 0.8832], ["Si", 0.3341, 0.3269, 0.6642], ["N", 0.6599, 0.8261, 0.961], ["N", 0.426, 0.106, 0.6966], ["N", 0.9903, 0.0023, 0.9607], ["N", 0.9178, 0.0515, 0.8653], ["N", 0.9122, 0.4523, 0.85], ["Si", 0.8535, 0.1482, 0.7147], ["N", 0.518, 0.0272, 0.754], ["N", 0.9931, 0.5048, 0.9597], ["Si", 0.3304, 0.443, 0.8288], ["Al", 0.8083, 0.3267, 0.6708], ["N", 0.0414, 0.8357, 0.6944], ["Al", 0.4998, 0.677, 0.67], ["N", 0.3627, 0.8467, 0.9198], ["N", 0.0594, 0.0736, 0.8038], ["Al", 0.6742, 0.9823, 0.7721], ["N", 0.6221, 0.6275, 0.9072], ["Al", 0.512, 0.1072, 0.8781], ["Al", 0.9899, 0.152, 0.8303], ["N", 0.4954, 0.0001, 0.6482], ["N", 0.4622, 0.469, 0.8551], ["Al", 0.4006, 0.2248, 0.7238], ["N", 0.6705, 0.1145, 0.8584], ["Si", 0.8342, 0.501, 0.9468], ["N", 0.3188, 0.6386, 0.9603], ["Al", 0.2154, 0.2044, 0.7805], ["Al", 0.9833, 0.6665, 0.6676], ["Al", 0.1521, 0.3304, 0.8873], ["N", 0.0141, 0.2765, 0.6997], ["Al", 0.7899, 0.6506, 0.8943], ["Al", 0.6474, 0.6555, 0.9462], ["N", 0.5805, 0.8705, 0.8049], ["N", 0.1547, 0.3561, 0.8445], ["Al", 0.7586, 0.272, 0.8331], ["Si", 0.7294, 0.5293, 0.7242], ["Si", 0.0327, 0.0095, 0.8834], ["N", 0.4265, 0.1791, 0.8527], ["N", 0.0013, 0.501, 0.6521], ["Si", 0.4879, 0.1546, 0.662], ["Al", 0.1614, 0.9836, 0.6656], ["N", 0.7965, 0.4926, 0.6914], ["N", 0.7026, 0.0222, 0.918], ["N", 0.5022, 0.493, 0.6514], ["Si", 0.7848, 0.7355, 0.7739], ["N", 0.12, 0.9509, 0.8553], ["N", 0.5333, 0.8213, 0.7019], ["Al", 0.8458, 0.857, 0.6683], ["N", 0.8956, 0.241, 0.8121], ["Si", 0.3663, 0.6998, 0.72], ["N", 0.5145, 0.1683, 0.9169], ["Al", 0.1925, 0.3574, 0.7202], ["N", 0.1415, 0.162, 0.9039], ["N", 0.8252, 0.9878, 0.6958], ["Al", 0.8044, 0.1106, 0.8842], ["Al", 0.3635, 0.0014, 0.9408], ["N", 0.4807, 0.4838, 0.9601], ["N", 0.8402, 0.6359, 0.7509], ["Al", 0.04, 0.4304, 0.8257], ["N", 0.6694, 0.6404, 0.7006], ["N", 0.277, 0.5407, 0.7016], ["N", 0.6672, 0.8307, 0.6488], ["Al", 0.5613, 0.4242, 0.7829], ["N", 0.6426, 0.3095, 0.6485], ["Al", 0.3203, 0.9833, 0.7699], ["N", 0.7585, 0.8687, 0.757], ["Al", 0.5302, 0.8737, 0.9373], ["N", 0.6595, 0.3901, 0.8176], ["N", 0.0111, 0.0094, 0.6488], ["N", 0.9718, 0.8495, 0.9062], ["N", 0.1638, 0.8061, 0.7544], ["Si", 0.0693, 0.9265, 0.8144], ["N", 0.3926, 0.6799, 0.7558], ["Al", 0.2298, 0.537, 0.7753], ["N", 0.1638, 0.8371, 0.9593], ["N", 0.3093, 0.2967, 0.7004], ["Si", 0.3264, 0.4926, 0.9448], ["Al", 0.9972, 0.1706, 0.6655], ["Al", 0.9694, 0.3018, 0.7743], ["Al", 0.8291, 0.5674, 0.8298], ["Al", 0.9971, 0.8389, 0.9456], ["N", 0.4709, 0.7326, 0.8703], ["N", 0.3349, 0.1697, 0.6472], ["N", 0.1174, 0.6527, 0.8932], ["N", 0.1672, 0.3356, 0.9594], ["N", 0.6797, 0.3464, 0.9614], ["N", 0.1573, 0.3395, 0.7616], ["Al", 0.3259, 0.8252, 0.6621], ["Al", 0.005, 0.666, 0.7733], ["N", 0.1673, 0.8292, 0.6461], ["N", 0.2963, 0.131, 0.7553], ["N", 0.8264, 0.6575, 0.9603], ["N", 0.5157, 0.0086, 0.9641], ["N", 0.6012, 0.3619, 0.7417], ["Si", 0.4778, 0.5875, 0.8842], ["Al", 0.5376, 0.8938, 0.8437], ["Si", 0.4982, 0.6976, 0.7894], ["N", 0.8154, 0.1736, 0.7513], ["N", 0.704, 0.1594, 0.6995], ["N", 0.6086, 0.6166, 0.7849], ["Al", 0.6981, 0.8197, 0.7193], ["Al", 0.4847, 0.9814, 0.7137], ["Al", 0.9961, 0.3389, 0.9436], ["N", 0.3276, 0.1593, 0.9598], ["N", 0.3356, 0.6658, 0.6478], ["Al", 0.1709, 0.4956, 0.6671], ["N", 0.1836, 0.3344, 0.6482], ["N", 0.928, 0.7538, 0.8006], ["N", 0.3187, 0.4843, 0.9072], ["Al", 0.6603, 0.2119, 0.7404], ["N", 0.8412, 0.1822, 0.9627], ["N", 0.3424, 0.5807, 0.8089], ["Al", 0.0425, 0.7726, 0.8762], ["Al", 0.6812, 0.0026, 0.6689], ["Si", 0.4882, 0.3386, 0.8365], ["N", 0.8312, 0.5034, 0.9097], ["Si", 0.6855, 0.5439, 0.67], ["Al", 0.1632, 0.1619, 0.9436], ["Si", 0.301, 0.0075, 0.8423], ["N", 0.2934, 0.8098, 0.7038], ["Si", 0.1534, 0.8266, 0.7192], ["N", 0.8345, 0.1704, 0.6478], ["N", 0.3791, 0.92, 0.8588], ["Al", 0.5012, 0.3029, 0.9415], ["Al", 0.8178, 0.0058, 0.9471], ["Al", 0.1957, 0.698, 0.9374], ["Si", 0.9569, 0.4815, 0.888], ["N", 0.3794, 0.3345, 0.8059], ["Al", 0.6633, 0.1587, 0.9412], ["N", 0.2414, 0.9506, 0.8075], ["N", 0.9766, 0.3344, 0.9018], ["N", 0.8278, 0.6765, 0.6479], ["N", 0.0445, 0.5115, 0.7853]]}, "definitions": "The barrier for holes is the channel's valence edge less the insulator's, and that for electrons is the insulator's conduction edge less the channel's. By our own rule, the glass's valence edge passes over one filled level for every 20 anions, which in oxides usually puts it 0.2 to 0.7 eV under the highest, and with nitrogen can put it further. Its conduction edge passes over up to as many empty levels that are spread over fewer than ten atoms.", "run_times": ["r²SCAN and HSE06 on the channel's crystal (8 atoms): 8 s on 16 vCPUs (Intel Xeon).", "melt, quench and vibrations of the glass with PET-MAD, 6 runs (147 atoms): 3,031 to 4,917 s each on 4 vCPUs (AMD EPYC, Intel Xeon).", "r²SCAN relaxation of the glass in the DFT code, 6 runs (147 atoms): 111 to 225 s each on 16 vCPUs (AMD EPYC, Intel Xeon).", "levels of the glass in the DFT code, once with HSE06 and twice with dielectric-dependent PBE0, 6 runs (147 atoms): 266 to 1,274 s each on 16 vCPUs (Intel Xeon).", "melt and quench of the insulator on the channel with PET-MAD, 10 runs (302 atoms): 740 to 1,794 s each on 16 vCPUs (AMD EPYC, Intel Xeon).", "r²SCAN relaxation of the stack in the DFT code, 10 runs (398 atoms): 158 to 605 s each on 16 vCPUs (AMD EPYC, Intel Xeon)."]}